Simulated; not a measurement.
{"formula": "TbHP4O12", "space_group": "P2_1/c", "property": "effective masses", "method": {"name": "r²SCAN without spin–orbit coupling or phonons, as the bare bands' conductivity masses, averaged over each edge's carriers at 300 K", "program": "Our DFT code and BoltzTraP2 26.3.1"}, "notes": ["A carrier's mass is the harmonic mean over directions.", "The distance to the next band is the least at one k-point, among the states within 0.1 eV of the edge.", "A density-of-states mass gives the effective density of states at 300 K, and can lie under the conductivity mass where a band isn't parabolic.", "Real 4f levels, which are left out, can lie within the gap, and then take the place of a band edge.", "Values are capped at 50 mₑ. A heavier mass is only rough, and the interpolation's noise can make it far too light.", "Coordinates of k are in the reciprocal axes of the conventional cell.", "The remaining notes are on the crystal's structure and ground state.", "Tb is calculated as trivalent, with its 4f electrons held in the core, so their moment and levels are left out. Its PAW file is pslibrary's, regenerated with an added f projector that was set by agreement with VASP.", "Tb's filled 4f level can really lie above the anions' bands, and narrow the gap greatly.", "The gap in r²SCAN is usually too narrow, unless a real 4f level lies inside it."], "caution": "Some of these results are doubtful; see the notes after them.", "structure": {"cell": {"a": 13.694, "b": 7.142, "c": 9.68, "beta": 101.39}, "sites": [["Tb", "4e", 0.23, 0.0577, 0.0601], ["H", "4e", 0.2898, 0.6378, 0.9461], ["P", "4e", 0.0941, 0.1022, 0.7121], ["P", "4e", 0.1122, 0.7128, 0.7949], ["P", "4e", 0.3995, 0.15, 0.8106], ["P", "4e", 0.4011, 0.6788, 0.1267], ["O", "4e", 0.0149, 0.6755, 0.8572], ["O", "4e", 0.0813, 0.619, 0.1876], ["O", "4e", 0.1156, 0.1414, 0.8664], ["O", "4e", 0.1347, 0.5497, 0.7106], ["O", "4e", 0.1628, 0.1697, 0.6225], ["O", "4e", 0.1912, 0.7269, 0.4174], ["O", "4e", 0.3342, 0.6846, 0.675], ["O", "4e", 0.3385, 0.0782, 0.9092], ["O", "4e", 0.3544, 0.5753, 0.9897], ["O", "4e", 0.3591, 0.2124, 0.2002], ["O", "4e", 0.4444, 0.5261, 0.2388], ["O", "4e", 0.4992, 0.729, 0.5948]], "relaxed_in": "r²SCAN", "starting_structure": "a measured one from the Crystallography Open Database"}, "values": {"electron_mass_mₑ": 0.56, "electron_masses_by_direction_mₑ": {"at 6° from c": 0.58, "across that direction": 0.55}, "electron_density_of_states_mass_mₑ": 0.55, "effective_density_of_conduction_states_at_300_K_per_cm3": 1e+19, "conduction_bottom_at": "Γ", "distance_to_the_next_conduction_band_eV": 0.69, "hole_mass_mₑ": "over 50", "hole_masses_by_direction_mₑ": {"at 5° from the normal to the ab plane": 34, "along b": "over 50", "at 5° from a": "over 50"}, "hole_density_of_states_mass_mₑ": 21, "effective_density_of_valence_states_at_300_K_per_cm3": 2.5e+21, "valence_top_at": "near k = (0.44, 0.37, 0.03)", "distance_to_the_next_valence_band_eV": 0.0}, "ground_state": {"method": "r²SCAN", "program": "our DFT code", "energy_above_hull_meV_per_atom": 0, "magnetic_order_without_4f_moments": "none"}, "notes_on_the_results": {"notes": ["Holes, whose edge lies at a point near k = (0.44, 0.37, 0.03): 34.1 mₑ at 5° from the normal to the ab plane, 50 along b and 96 at 5° from a, with a harmonic mean of 50. Their density-of-states mass, with all bands and valleys, is 21.3 mₑ. At the edge's own wavevector, the next band lies 0.02 eV lower. Among the states within 0.1 eV of the edge, that vertical distance falls to zero.", "A check of the slopes at some points suggests that the interpolation makes the holes about 8% too heavy."], "on_the_method": {"known_error": "We have no test on bands as narrow as its holes', whose masses depend strongly on the functional, and whose real carriers often hop as small polarons."}}, "run_times": {"this_property": ["Our DFT code, r²SCAN single point with band energies, 6 runs (72 atoms, 12 k-points): from 10 s (bands at 1 k-point) to 4.1 min (bands at 320 k-points) on 16 vCPUs (AMD EPYC), summing to 10 min.", "BoltzTraP2, band interpolation and Boltzmann transport (72 atoms, 14 bands, 252 irreducible k-points): 5 s on 4 vCPUs (AMD EPYC).", "Together these used 2.7 vCPU-hours."]}}